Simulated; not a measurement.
{"formula": "Ca2HfNbN4", "space_group": "P2/m", "property": "plasma frequency and Fermi velocity", "method": {"name": "r²SCAN", "program": "The DFT code and BoltzTraP2 26.3.1", "known_error": "In our tests on 28 metals, its plasma frequencies missed the measured ones by 13% in the median and were mostly too high, most of all in the magnets Fe and FeSn, at 1.7 and 2.6 times the measured."}, "notes": ["BoltzTraP2 interpolated the bands from 540 irreducible k-points. The sums over the Fermi surface are at 300 K, without spin–orbit coupling. The plasma frequency is Drude's, unscreened. All electrons are taken to have one mean free path λ, which isn't calculated. Correlations that make electrons heavier are left out."], "structure": {"cell": {"a": 5.588, "b": 3.222, "c": 5.857, "beta": 108.44}, "sites": [["Ca", "1a", 0, 0, 0], ["Ca", "1e", 0.5, 0.5, 0], ["Hf", "1f", 0, 0.5, 0.5], ["Nb", "1g", 0.5, 0, 0.5], ["N", "2m", 0.2436, 0, 0.7123], ["N", "2n", 0.2659, 0.5, 0.2863]], "relaxed_in": "r²SCAN", "starting_structure": "a calculated one from the Alexandria database"}, "values": {"plasma_frequency_eV": 4.13, "rms_fermi_velocity_1e5_m_per_s": 6.07, "resistivity_times_mean_free_path_1e-16_ohm_m2": 18.1, "lowest_plasma_frequency_eV": 3.68, "highest_plasma_frequency_eV": 4.59, "resistivity_times_mean_free_path_along_best_axis_1e-16_ohm_m2": 14.9, "resistivity_times_mean_free_path_along_worst_axis_1e-16_ohm_m2": 21.6}, "ground_state": {"method": "r²SCAN", "program": "dft", "energy_above_hull_meV_per_atom": 14, "magnetic_order": "none"}, "notes_on_the_results": {"notes": ["The plasma frequency is 4.59 eV along b, 4.05 at 12° from a and 3.68 at 12° from the normal to the ab plane, with a root mean square of 4.13. On their own k-mesh, these sums have 0.22 states per eV and atom at the Fermi level.", "The resistivity times λ is 14.9 × 10⁻¹⁶ Ω m² along b, 19.3 at 4° from a and 21.6 at 4° from the normal to the ab plane, with a harmonic mean of 18.1."]}, "run_times": {"this_property": ["r²SCAN single point with band energies, 3 runs (8 atoms, 420 k-points): from 7 s (bands at 200 k-points) to 12 s (bands at 540 k-points) on 16 vCPUs (AMD EPYC), summing to 29 s.", "BoltzTraP2, band interpolation and Boltzmann transport, 2 runs (8 atoms, 2 bands): 3 s (540 irreducible k-points) and 4 s (200 irreducible k-points) on 4 vCPUs (AMD EPYC).", "Together these used 8.2 vCPU-minutes."]}}